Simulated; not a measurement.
{"formula": "BaZn3ScGaO7", "space_group": "P6_3mc", "property": "surface energy and band edges", "of": {"face": "(0 0 0 1)", "terminations": ["Sc, with 4 O at 1.17 Å beneath it as cut", "Ga, with 3 O at 0.56 Å beneath it as cut"]}, "method": {"name": "r²SCAN on a slab", "program": "dft"}, "notes": ["The cut breaks 9.0 Ba–O (3.20 Å), 9.0 Sc–O (2.21 Å) and 3.0 Ga–O (1.85 Å) bonds per nm², for the two new faces together.", "The slab's two sides differ, so its energy and stress are their means, and any pair of numbers is in the order of the terminations.", "The slab is bare and stoichiometric. A learned potential (PET-OMat) chose its cut.", "The remaining notes are on the crystal's structure and ground state.", "The gap in r²SCAN is typically 20 to 30% too narrow, by our tests."], "caution": "Some of these results are doubtful; see the notes after them.", "values": {"mean_surface_energy_J_per_m2": null, "ionisation_energy_eV": null, "electron_affinity_eV": null}, "structure": {"cell": {"a": 6.202, "c": 10.073}, "sites": [["Ba", "2b", "1/3", "2/3", 0], ["Zn", "6c", 0.1728, 0.8272, 0.3207], ["Sc", "2b", "1/3", "2/3", 0.6404], ["Ga", "2a", 0, 0, 0.0717], ["O", "2a", 0, 0, 0.2556], ["O", "6c", 0.1643, 0.8357, 0.5156], ["O", "6c", 0.4916, 0.5084, 0.757]], "relaxed_in": "r²SCAN", "starting_structure": "a calculated one from the Materials Project", "slab": {"atoms": 78, "thickness_A": 30.2, "surface_cell": {"a": 6.2, "b": 6.2, "gamma": 120.0}}}, "ground_state": {"method": "r²SCAN", "program": "dft", "energy_above_hull_meV_per_atom": 0, "magnetic_order": "none"}, "notes_on_the_results": {"notes": ["As cut, the slab has an electric field inside, from a polar cut or from charge that passes between its sides, and it wasn't relaxed. Another termination of this face needn't have one. Such a field tilts a slab's levels, and makes its energy depend on its thickness. So its figures are unreliable, and none is given as a value."], "on_the_method": {"known_error": "None applies, since it gives no value."}}, "run_times": {"this_property": ["The learned potential PET-OMat, first guess at the structure, which DFT may not use (26 atoms): 8 s on 4 vCPUs (Intel Xeon).", "The learned potential PET-OMat, screening and relaxations of candidate slabs, 5 runs: from 1.8 min (at most 128 atoms, 1 face) to 8.2 min (at most 128 atoms, 9 faces) on 16 vCPUs (AMD EPYC), summing to 26 min.", "r²SCAN relaxation in a fixed cell, 2 runs (cell with vacuum): 30 s (52 atoms, 6 k-points, 8 steps) and 61 s (104 atoms, 4 k-points, 6 steps) on 16 vCPUs (AMD EPYC).", "r²SCAN single point (104 atoms, 4 k-points, cell with vacuum): 4 s on one H100 GPU.", "r²SCAN single point, 3 runs: from 16 s (26 atoms, 32 k-points) to 89 s (52 atoms, 8 k-points, cell with vacuum) on 4 vCPUs, summing to 2.2 min.", "r²SCAN single point, 2 runs (26 atoms): 16 s (567 k-points) and 1.7 min (630 k-points) on 16 vCPUs (AMD EPYC).", "r²SCAN relaxation in a fixed cell, 2 runs (cell with vacuum): 63 s (78 atoms, 6 k-points, 8 steps) and 2.1 min (156 atoms, 4 k-points, 9 steps) on 16 vCPUs (AMD EPYC).", "r²SCAN single point, 13 runs (cell with vacuum): from 20 s (78 atoms, 16 k-points) to 11 min (130 atoms, 45 k-points) on 16 vCPUs, summing to 41 min.", "r²SCAN single point, 3 runs: from 15 s to 36 s (both of those: 26 atoms, 48 k-points) on 4 vCPUs (AMD EPYC), summing to 85 s.", "r²SCAN single point with band energies, 2 runs (cell with vacuum): 68 s (78 atoms, 8 k-points, bands at 14 k-points) and 8.3 min (156 atoms, 4 k-points, bands at 12 k-points) on 16 vCPUs.", "r²SCAN single point with band energies, 2 runs (26 atoms, bands at 1 k-point): 13 s (48 k-points) and 15 s (32 k-points) on 4 vCPUs (AMD EPYC).", "HSE06 single point (26 atoms, 48 k-points): 51 s on 16 vCPUs (Intel Xeon).", "HSE06 single point, 2 runs (4 k-points, cell with vacuum): 42 s (52 atoms) and 4.2 min (104 atoms) on 16 vCPUs (AMD EPYC).", "Together these used 24 vCPU-hours and 4 s of an H100.", "These runs were for 7 cuts of its faces together."]}}